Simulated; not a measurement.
{"formula": "Pt5Cu2Sn", "space_group": "Pbam", "property": "orbital make-up of the electronic states", "method": {"name": "r²SCAN, with Löwdin's projections of the states", "program": "our DFT code", "known_error": "In our tests on 61 crystals, our DFT code and VASP agreed within 0.05 eV on a centre and 1 point on a share nine times in ten, but another choice of orbitals often changes a share by 10 to 60% of itself, and typically moves a centre by 0.1 eV, or by 0.3 for an early metal's d and 0.7 for a metal's p."}, "notes": ["Our DFT code projects the states on free atoms' orbitals, made orthogonal by Löwdin's method, and our own script averages over energy, so counts and shares are approximate.", "A shell's centre is the mean energy of the middle 80% of its filled states, over all its element's atoms, and its marks are the means around their 10% and 90% points. Its count includes its share of the bonds, so a formally empty shell has one too.", "Energies are from the Fermi level, and states are counted down to −12 eV, or −17 for Sn 5s and Sn 5p. A shell may have gaps between its marks, so its centre is a mean and needn't be a level. Weight in a distant band can pull a mark far out, and the centre too.", "Densities of states are of both spins, and are converged to about 5%, except beside narrow peaks and in dips. Those at the Fermi level are averaged over about 0.1 eV, so beside a steep edge they take in its tail.", "The rest of the states lies in shells that aren't named, such as most elements' outer s, or in no orbital, as between the atoms. Most metals' empty p shells aren't projected on, so their neighbours' counts and shares take in part of that weight.", "These states are calculated without spin–orbit coupling, which would split Pt 5d and Sn 5p."], "values": {"filled_shells": {"Pt 5d": {"electrons_per_atom": 9.1, "centre_eV": -3.26, "lower_mark_eV": -5.7, "upper_mark_eV": -0.8}, "Cu 3d": {"electrons_per_atom": 9.7, "centre_eV": -2.35, "lower_mark_eV": -4.1, "upper_mark_eV": -1.0}, "Sn 5s": {"electrons_per_atom": 1.3, "centre_eV": -8.79, "lower_mark_eV": -10.6, "upper_mark_eV": -2.6}, "Sn 5p": {"electrons_per_atom": 2.7, "centre_eV": -4.94, "lower_mark_eV": -7.4, "upper_mark_eV": -1.4}}, "states_at_the_fermi_level_per_eV_per_atom": 0.62, "mean_states_per_eV_per_atom_in_ranges_from_the_fermi_level": {"−1.5 to 0 eV": 1.2, "−0.3 to 0 eV": 0.6, "0 to 0.3 eV": 0.53, "0 to 1.5 eV": 0.33}, "shares_at_the_fermi_level_percent": {"Pt 5d": 61, "Cu 3d": 13, "Sn 5p": 8, "Sn 5s": 2, "the rest": 15}, "states_at_the_fermi_level_per_eV_per_atom_of_its_element": {"Pt 5d": 0.61, "Cu 3d": 0.33, "Sn 5s": 0.094, "Sn 5p": 0.41}}, "structure": {"cell": {"a": 5.52, "b": 10.916, "c": 3.981}, "sites": [["Pt", "2a", 0, 0, 0], ["Pt", "4g", 0.0239, 0.2543, 0], ["Pt", "4h", 0.2374, 0.6195, 0.5], ["Cu", "4h", 0.2206, 0.8653, 0.5], ["Sn", "2c", 0, 0.5, 0]], "relaxed_in": "r²SCAN", "starting_structure": "a calculated one from the Alexandria database"}, "ground_state": {"method": "r²SCAN", "program": "our DFT code", "energy_above_hull_meV_per_atom": 30, "magnetic_order": "none"}, "notes_on_the_results": {"notes": ["Within 1.5 eV of the Fermi level the density of states, per eV and atom and averaged over about 0.1 eV, is highest (2.16) at −0.85 eV. Within 1.5 eV of the Fermi level it is lowest (0.17) at +0.80 eV."]}, "run_times": {"this_property": ["Our DFT code, r²SCAN single point with density of states (16 atoms, 252 k-points, 1,224-point k-mesh for the density of states): 2.0 min on 16 vCPUs (Intel Xeon)."]}}